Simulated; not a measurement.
{"reaction": "Mn(iPr-amd)2 → Mn(iPr-amd) + iPr-amd", "what": "Loss of iPr-amd from bis(N,N'-diisopropylacetamidinato)manganese as a radical, in the gas", "ligands": {"iPr-amd": "N,N'-diisopropylacetamidinato"}, "about": "Each species is calculated as one uncharged molecule in vacuum, in its lowest form found, whatever its form in a real solid, liquid or vapour. Molecules are chosen to fill series, and some have never been made.", "series": ["Loss of iPr-amd from M(iPr-amd)2 as a radical, in the gas", "Loss of X from MnX2 as a radical, in the gas"], "method": {"program": "The DFT code, in Gaussian basis sets, with all electrons and scalar relativity (X2C).", "structures": "Shapes, conformers and spins were searched with the learned potential OrbMol-v2. The lowest few of each spin were then relaxed in PBE0-D3(BJ), which also gave the harmonic vibrations. That used x2c-TZVPPall on C and H, and the energies' basis on other atoms.", "energies": "Single points on those structures, each with a search for lower electronic states, in x2c-TZVPPall (quadruple zeta from K on) with added diffuse functions, and with no counterpoise correction. Open shells are unrestricted, and so is a singlet where that lowers it. Each species has the spin that is lowest in ωB97M-V, which is the main method. ωB97M(2) is a double hybrid. Its second-order term can fail badly for a partly filled d shell, above all in the first row.", "thermal_terms": "An ideal gas at 1 bar, of rigid rotors with PBE0-D3(BJ)'s unscaled harmonic vibrations. The entropy of modes under about 100 cm⁻¹ is damped by Grimme's formula. Only one conformer counts, so entropies and free energies of floppy molecules are rough. All the methods share these terms, and the spin–orbit shift.", "charges_and_bond_orders": "Intrinsic charges and spin populations come from the DFT code's own form of intrinsic atomic orbitals, and bond orders are Wiberg–Mayer indices in similar orbitals.", "spin_orbit_coupling": "Only degenerate radicals' first-order lowering is counted, from their PBE0 orbitals, or for a free atom from the DFT code's built-in PBE atom."}, "check_against_measurements": "This reaction counts as unchecked, as the check had too few cases like it. On 30 measured transition metals' bond enthalpies (nearly all to F, Cl or methyl, and none of them to Zr or Hf), ωB97M-V is off by a mean of 18 kJ/mol (4.8%), and passes the marks that were set beforehand.", "check_of_the_search": "Of 139 random reactions that were searched again, with 2.5 times the effort and other random starts, 0 of 263 species and 2 of 32 saddles came out over 4 kJ/mol lower. The largest fall in a barrier was 41 kJ/mol (13%). The reaction enthalpies moved by a mean of 0.1 kJ/mol (0.04%). That leaves out 1 whose repeat hadn't ended.", "products_less_reactants": {"enthalpy_at_298_K_kJ_per_mol": {"ωB97M-V": 404.5, "PBE0-D3(BJ)": 383.7, "r²SCAN-D4": 372.6, "ωB97M(2)": 394.2}, "agreement": "The 4 values agree on its sign. They span 32 kJ/mol, or 8% of ωB97M-V's.", "its_parts_kJ_per_mol": {"ωB97M-V electronic energy": 412.7, "spin–orbit shift": 0.0, "PBE0-D3(BJ) zero-point energy": -6.6, "heating to 298 K": -1.6}, "PBE0-D3(BJ)_entropy_at_298_K_J_per_mol_K": 195, "ωB97M-V_Gibbs_energy_at_1_bar_kJ_per_mol": {"298 K": 346, "500 K": 303, "700 K": 260}, "D3(BJ)_dispersion's_part_of_PBE0's_value_kJ_per_mol": 25.6}, "the_broken_bond_in_PBE0-D3(BJ)": {"ligand": "iPr-amd", "binds": "by 2 of its 2 possible donor atoms", "distances_Å": {"Mn–N": [2.1, 2.104]}, "sum_of_those_bonds'_orders": 0.63, "ligand's_intrinsic_charge_e": -0.64, "ligand's_Bader_charge_e": -0.7, "electronic_energy_to_part_the_unrelaxed_fragments_kJ_per_mol": 419, "their_relaxation_afterwards_kJ_per_mol": {"the rest": 0, "the ligand": -28}}, "ceilings_on_the_rate": {"method": "A rough ceiling, as no path was searched: the equilibrium constant, times the rate at which the two products would rejoin if every collision of hard spheres 5 Å across did so, and at most kT/h. A barrier to rejoining, a change of spin or the need to line up makes the real rate lower, perhaps by powers of ten. It's the forward rate alone, in the high-pressure limit, so a small molecule at a reactor's pressure can be far slower, and a surface far faster. The rates aren't checked against measurements, and an error of 10 kJ/mol changes one 8-fold at 300 °C. The methods share their entropies, whose error can be tenfold too, and isn't in the spread.", "200 °C": {"log10_of_the_rate_per_s": {"ωB97M-V": -24.5, "PBE0-D3(BJ)": -22.2, "r²SCAN-D4": -21.0, "ωB97M(2)": -23.4}, "spread_across_methods_in_powers_of_ten": 3.5, "in_ωB97M-V": {"set_by": "the products' parting", "ΔH_kJ_per_mol": 402, "log10_of_the_prefactor_of_exp(−ΔH/RT)_per_s": 19.9}}, "300 °C": {"log10_of_the_rate_per_s": {"ωB97M-V": -16.6, "PBE0-D3(BJ)": -14.7, "r²SCAN-D4": -13.7, "ωB97M(2)": -15.7}, "spread_across_methods_in_powers_of_ten": 2.9, "in_ωB97M-V": {"set_by": "the products' parting", "ΔH_kJ_per_mol": 401, "log10_of_the_prefactor_of_exp(−ΔH/RT)_per_s": 19.9}}, "400 °C": {"log10_of_the_rate_per_s": {"ωB97M-V": -11.1, "PBE0-D3(BJ)": -9.5, "r²SCAN-D4": -8.6, "ωB97M(2)": -10.3}, "spread_across_methods_in_powers_of_ten": 2.5, "in_ωB97M-V": {"set_by": "the products' parting", "ΔH_kJ_per_mol": 400, "log10_of_the_prefactor_of_exp(−ΔH/RT)_per_s": 19.9}}}, "species": [{"species": "Mn(iPr-amd)2", "name": "bis(N,N'-diisopropylacetamidinato)manganese", "formula": "C16H34MnN4", "spin": "sextet", "⟨S²⟩_in_ωB97M-V": 8.756, "spins_tried": ["doublet", "quartet", "sextet"], "starts_relaxed": {"by the learned potential": 66, "by DFT, until clearly higher": 6}, "in_PBE0-D3(BJ)": {"bonds_to_the_centre": [{"ligand": "iPr-amd", "count": 2, "binds": "by 2 of its 2 possible donor atoms", "distances_Å": {"Mn–N": [2.1, 2.104]}, "sum_of_those_bonds'_orders": 0.63, "ligand's_intrinsic_charge_e": -0.64}], "angles_degrees": {"N–Mn–N": [64, 135, 136, 137]}, "centre's_charge_e": {"intrinsic": 1.28, "Bader": 1.4}, "centre's_intrinsic_spin_population": 4.76, "dipole_moment_D": 0.08, "highest_filled_level_eV": -5.29, "orbital_gap_eV": 4.93, "zero_point_energy_kJ_per_mol": 1278.8, "entropy_at_298_K_J_per_mol_K": 781, "strongest_harmonic_infrared_bands_[cm⁻¹,km/mol]": [[1359, 172], [1461, 206], [1568, 1276], [3039, 192], [3117, 317]], "atoms_Å": "Mn 0.000 0.000 0.000; C 0.797 -0.496 -3.965; C -0.463 0.098 -3.342; C -0.410 1.617 -3.371; N -0.618 -0.337 -1.979; C -1.307 -1.411 -1.622; C -2.096 -2.227 -2.603; N -1.230 -1.676 -0.325; C -1.979 -2.706 0.348; C -1.252 -3.068 1.632; C -3.405 -2.256 0.643; H 1.673 -0.190 -3.389; H 0.761 -1.587 -3.959; H 0.928 -0.162 -4.997; H -1.324 -0.218 -3.946; H 0.430 1.973 -2.769; H -0.284 1.992 -4.389; H -1.325 2.042 -2.954; H -1.472 -2.518 -3.449; H -2.924 -1.635 -2.999; H -2.507 -3.125 -2.149; H -2.026 -3.615 -0.269; H -1.179 -2.191 2.281; H -1.779 -3.853 2.177; H -0.239 -3.412 1.417; H -3.965 -3.029 1.175; H -3.388 -1.355 1.261; H -3.941 -2.019 -0.278; C -0.541 4.006 0.860; C -0.806 2.780 1.727; C -2.273 2.387 1.669; N -0.016 1.654 1.302; C 1.259 1.466 1.611; C 2.036 2.337 2.554; N 1.800 0.425 0.994; C 3.137 -0.047 1.243; C 3.715 -0.597 -0.051; C 3.145 -1.114 2.333; H -1.159 4.853 1.168; H 0.506 4.308 0.917; H -0.766 3.775 -0.184; H -0.578 3.041 2.771; H -2.466 1.524 2.309; H -2.916 3.209 1.989; H -2.547 2.116 0.646; H 2.517 1.734 3.325; H 2.826 2.862 2.012; H 1.405 3.078 3.036; H 3.781 0.780 1.571; H 3.093 -1.419 -0.417; H 4.728 -0.976 0.096; H 3.738 0.175 -0.821; H 2.519 -1.957 2.029; H 2.742 -0.723 3.270; H 4.155 -1.485 2.522"}}, {"species": "Mn(iPr-amd)", "name": "(N,N'-diisopropylacetamidinato)manganese", "formula": "C8H17MnN2", "spin": "septet", "⟨S²⟩_in_ωB97M-V": 12.003, "spins_tried": ["singlet", "triplet", "quintet", "septet"], "electronic_energies_of_other_low_spins_over_this_one_kJ_per_mol": {"broken-symmetry quintet (a mixture of spins, with ⟨S²⟩ = 6.84 in ωB97M-V)": {"ωB97M-V": 28.2, "PBE0-D3(BJ)": 60.9, "r²SCAN-D4": 69.6, "ωB97M(2)": 61.9}}, "starts_relaxed": {"by the learned potential": 56, "by DFT, until clearly higher": 5}, "in_PBE0-D3(BJ)": {"bonds_to_the_centre": [{"ligand": "iPr-amd", "count": 1, "binds": "by 2 of its 2 possible donor atoms", "distances_Å": {"Mn–N": [2.111, 2.115]}, "sum_of_those_bonds'_orders": 0.61, "ligand's_intrinsic_charge_e": -0.73}], "angles_degrees": {"N–Mn–N": [63]}, "centre's_charge_e": {"intrinsic": 0.72, "Bader": 0.68}, "centre's_intrinsic_spin_population": 5.7, "dipole_moment_D": 3.02, "highest_filled_level_eV": -4.24, "orbital_gap_eV": 3.15, "zero_point_energy_kJ_per_mol": 639.4, "entropy_at_298_K_J_per_mol_K": 509, "strongest_harmonic_infrared_bands_[cm⁻¹,km/mol]": [[1363, 119], [1459, 105], [1556, 508], [3041, 85], [3120, 173]], "atoms_Å": "Mn 0.000 0.000 0.000; C 1.725 -2.434 -2.197; C 2.118 -0.989 -2.452; C 1.626 -0.527 -3.819; N 1.584 -0.170 -1.392; C 2.054 1.023 -1.055; C 3.265 1.656 -1.676; N 1.343 1.625 -0.112; C 1.703 2.893 0.472; C 0.437 3.658 0.818; C 2.573 2.701 1.710; H 2.103 -2.773 -1.231; H 0.636 -2.532 -2.187; H 2.119 -3.090 -2.975; H 3.217 -0.944 -2.449; H 1.922 0.504 -4.018; H 0.535 -0.576 -3.856; H 2.026 -1.158 -4.616; H 3.952 2.007 -0.905; H 2.967 2.524 -2.266; H 3.794 0.966 -2.328; H 2.268 3.495 -0.253; H 0.672 4.625 1.269; H -0.164 3.087 1.531; H -0.169 3.829 -0.073; H 2.851 3.660 2.152; H 3.488 2.156 1.469; H 2.028 2.121 2.459"}}, {"species": "iPr-amd", "name": "the neutral radical of the N,N'-diisopropylacetamidinato ligand", "formula": "C8H17N2", "smiles": "CC([N]C(C)C)=NC(C)C", "spin": "doublet", "⟨S²⟩_in_ωB97M-V": 0.785}], "run_times": ["search over shapes, conformers and spins, with the learned potential OrbMol-v2, 3 runs (27 to 55 atoms): 97 to 939 s each on 4 vCPUs (AMD EPYC).", "PBE0-D3(BJ) relaxations and vibrations, in the DFT code (55 atoms): 2,834 s on 32 vCPUs (AMD EPYC).", "single points in four functionals, with PBE0's charges and bond orders, in the DFT code (55 atoms): 368 s on 32 vCPUs (AMD EPYC).", "PBE0-D3(BJ) relaxations and vibrations, in the DFT code (28 atoms): 1,235 s on 16 vCPUs (AMD EPYC).", "single points in four functionals, with PBE0's charges and bond orders, in the DFT code, 2 runs (28 atoms): 299 to 491 s each on 16 vCPUs (AMD EPYC).", "PBE0-D3(BJ) relaxations and vibrations, in the DFT code (27 atoms): 157 s on 8 vCPUs (AMD EPYC).", "single points in four functionals, with PBE0's charges and bond orders, in the DFT code (27 atoms): 99 s on 8 vCPUs (AMD EPYC).", "PBE0-D3(BJ) single points of the two unrelaxed fragments, in the DFT code (28 atoms): 17 s on 16 vCPUs (AMD EPYC)."]}